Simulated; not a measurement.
{"formula": "ScAu2In2", "space_group": "Pmmn", "property": "orbital make-up of the electronic states", "method": {"name": "r²SCAN, with Löwdin's projections of the states", "program": "our DFT code", "known_error": "In our tests on 61 crystals, our DFT code and VASP agreed within 0.05 eV on a centre and 1 point on a share nine times in ten, but another choice of orbitals often changes a share by 10 to 60% of itself, and typically moves a centre by 0.1 eV, or by 0.3 for an early metal's d and 0.7 for a metal's p."}, "notes": ["Our DFT code projects the states on free atoms' orbitals, made orthogonal by Löwdin's method, and our own script averages over energy, so counts and shares are approximate.", "A shell's centre is the mean energy of the middle 80% of its filled states, over all its element's atoms, and its marks are the means around their 10% and 90% points. Its count includes its share of the bonds, so a formally empty shell has one too.", "Energies are from the Fermi level, and states are counted down to −12 eV, or −17 for Sc 3d, In 5s and In 5p. A shell may have gaps between its marks, so its centre is a mean and needn't be a level. Weight in a distant band can pull a mark far out, and the centre too.", "Densities of states are of both spins, and are converged to about 5%, except beside narrow peaks and in dips. Those at the Fermi level are averaged over about 0.1 eV, so beside a steep edge they take in its tail.", "The rest of the states lies in shells that aren't named, such as most elements' outer s, or in no orbital, as between the atoms. Most metals' empty p shells aren't projected on, so their neighbours' counts and shares take in part of that weight.", "The d shell of Sc is wide enough to take in part of the neighbours' states, so its weight in the filled states and at the Fermi level can be too high.", "These states are calculated without spin–orbit coupling, which would split Au 5d and In 5p."], "structure": {"origin_choice": 2, "cell": {"a": 4.762, "b": 4.781, "c": 9.521}, "sites": [["Sc", "2a", 0.25, 0.25, 0.171], ["Au", "2b", 0.25, 0.75, 0.0147], ["Au", "2b", 0.25, 0.75, 0.6656], ["In", "2a", 0.25, 0.25, 0.5014], ["In", "2a", 0.25, 0.25, 0.827]], "relaxed_in": "r²SCAN", "starting_structure": "a calculated one from the Alexandria database"}, "values": {"filled_shells": {"Sc 3d": {"electrons_per_atom": 1.8, "centre_eV": -2.5, "lower_mark_eV": -6.3, "upper_mark_eV": -0.4}, "Au 5d": {"electrons_per_atom": 9.6, "centre_eV": -5.39, "lower_mark_eV": -6.3, "upper_mark_eV": -4.3}, "In 5s": {"electrons_per_atom": 1.3, "centre_eV": -5.97, "lower_mark_eV": -8.8, "upper_mark_eV": -1.8}, "In 5p": {"electrons_per_atom": 2.3, "centre_eV": -3.39, "lower_mark_eV": -7.2, "upper_mark_eV": -0.7}}, "states_at_the_fermi_level_per_eV_per_atom": 0.27, "mean_states_per_eV_per_atom_in_ranges_from_the_fermi_level": {"−1.5 to 0 eV": 0.4, "−0.3 to 0 eV": 0.25, "0 to 0.3 eV": 0.32, "0 to 1.5 eV": 0.53}, "shares_at_the_fermi_level_percent": {"Sc 3d": 41, "In 5p": 30, "Au 5d": 7, "In 5s": 7, "the rest": 14}, "states_at_the_fermi_level_per_eV_per_atom_of_its_element": {"Sc 3d": 0.55, "Au 5d": 0.05, "In 5s": 0.046, "In 5p": 0.2}}, "ground_state": {"method": "r²SCAN", "program": "our DFT code", "energy_above_hull_meV_per_atom": 31, "magnetic_order": "none"}, "notes_on_the_results": {"notes": ["Within 1.5 eV of the Fermi level the density of states, per eV and atom and averaged over about 0.1 eV, is highest (1.26) at the upper end of that range. Within 1.5 eV of the Fermi level it is lowest (0.24) at −0.15 eV."]}, "run_times": {"this_property": ["Our DFT code, r²SCAN single point with density of states (10 atoms, 256 k-points, 1,372-point k-mesh for the density of states): 29 s on 16 vCPUs (AMD EPYC)."]}}